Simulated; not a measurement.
{"formula": "NbI5", "space_group": "P-1", "property": "the gap and the moments in a hybrid functional", "method": {"name": "a hybrid functional, starting from the crystal as relaxed in r²SCAN+rVV10", "program": "dft", "settings": {"hybrid": "B3LYP"}, "run_in": "B3LYP", "as_run": ["The DFT code calculated the crystal as relaxed in r²SCAN+rVV10, with no atom moved, in B3LYP, which has 20% exact exchange at every range, with parameters fitted to molecules."], "in_general": "Bands and any moments are made self-consistent in the hybrid from the ground state's magnetic order, with atoms held and without spin–orbit coupling. The less a crystal screens, the more exact exchange it needs. In our tests against 125 nonmagnetic solids' measured gaps, HSE06 was mostly nearer where PBE0 gave under 5 eV, which averaged 0.5 too wide. PBE0 was nearer above. Beyond 6.5 eV both fell short. The DFT code gives the levels and the moments, and our own scripts find the band edges among them.", "caveats": ["Spin–orbit coupling, which is left out, may narrow this gap. In our tests on 207 iodides, pooled over methods from PBE and r²SCAN to hybrids and G₀W₀, it took 0.2 eV off the gap in the median, and up to 0.5."]}, "notes": ["The DFT code calculated the crystal as relaxed in r²SCAN+rVV10, with no atom moved, in B3LYP, which has 20% exact exchange at every range, with parameters fitted to molecules."], "structure": {"cell": {"a": 7.031, "b": 7.623, "c": 10.353, "alpha": 108.98, "beta": 90.95, "gamma": 116.28}, "sites": [["Nb", "2i", 0.1069, 0.2231, 0.2236], ["I", "2i", 0.0759, 0.8129, 0.558], ["I", "2i", 0.1272, 0.6113, 0.85], ["I", "2i", 0.2479, 0.1897, 0.9542], ["I", "2i", 0.3167, 0.0052, 0.2507], ["I", "2i", 0.4606, 0.592, 0.3369]], "relaxed_in": "r²SCAN+rVV10", "starting_structure": "a measured one from the Crystallography Open Database"}, "values": {"band_gap_by_B3LYP_in_eV": 1.68}, "notes_on_the_results": {"notes": ["Band gap (B3LYP): 1.68 eV, indirect, from Γ to a point near k = (0.33, 0.14, −0.34). The least direct gap is 1.79 eV, at Γ. Spin–orbit coupling, which is left out, may narrow this gap. In our tests on 207 iodides, pooled over methods from PBE and r²SCAN to hybrids and G₀W₀, it took 0.2 eV off the gap in the median, and up to 0.5. r²SCAN+rVV10's own gap is 0.87 eV, and its least direct gap is 0.98 eV. Here k is in the reciprocal axes of the conventional cell."]}, "run_times": {"this_calculation": ["B3LYP single point (12 atoms, 40 k-points): 51 s on 32 vCPUs (Intel Xeon).", "B3LYP single point with band energies (12 atoms, 40 k-points, bands at 8 k-points): 99 s on 32 vCPUs (Intel Xeon).", "Together these used 80 vCPU-minutes."]}}